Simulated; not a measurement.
{"formula": "Cu6Sn5", "space_group": "C2/c", "property": "plasma frequency and Fermi velocity", "method": {"name": "r²SCAN", "program": "The DFT code and BoltzTraP2 26.3.1", "known_error": "In our tests on 28 metals, its plasma frequencies missed the measured ones by 13% in the median and were mostly too high, most of all in the magnets Fe and FeSn, at 1.7 and 2.6 times the measured."}, "notes": ["The remaining notes are on the crystal's structure and ground state.", "r²SCAN puts grey tin, the reference for Sn, about 0.1 eV per atom too far below white tin, the metal (against the real difference in Mehl et al., arXiv:2010.07168). So a metal's formation energy can be about 0.1 eV too high for each Sn atom, as our fit to measured intermetallics also finds, with a wide scatter. That changes its energy above the hull only where elemental Sn is a competing phase."], "caution": "Some of these results are doubtful; see the notes after them.", "structure": {"cell": {"a": 10.985, "b": 7.276, "c": 9.831, "beta": 98.58}, "sites": [["Cu", "4a", 0, 0, 0], ["Cu", "4e", 0, 0.1613, 0.25], ["Cu", "8f", 0.1013, 0.4749, 0.2034], ["Cu", "8f", 0.1938, 0.0047, 0.8914], ["Sn", "4e", 0, 0.801, 0.25], ["Sn", "8f", 0.1081, 0.3373, 0.4706], ["Sn", "8f", 0.2137, 0.1556, 0.1429]], "relaxed_in": "r²SCAN", "starting_structure": "a measured one from the Crystallography Open Database"}, "values": {"plasma_frequency_eV": null, "rms_fermi_velocity_1e5_m_per_s": null, "resistivity_times_mean_free_path_1e-16_ohm_m2": null}, "ground_state": {"method": "r²SCAN", "program": "dft", "energy_above_hull_meV_per_atom": 19, "magnetic_order": "none"}, "notes_on_the_results": {"notes": ["BoltzTraP2 interpolated the bands from 1063 irreducible k-points. The sums over the Fermi surface are at 300 K, without spin–orbit coupling. The plasma frequency is Drude's, unscreened. All electrons are taken to have one mean free path λ, which isn't calculated. Correlations that make electrons heavier are left out. The figures below failed a check, so they are only a guide, and aren't given as values.", "The plasma frequency is 5.66 eV at 10° from the normal to the ab plane, 5.22 along b and 5.17 at 10° from a, with a root mean square of 5.36. The root-mean-square velocity is 7.75 × 10⁵ m/s.", "The resistivity times λ is 13.2 × 10⁻¹⁶ Ω m² at 10° from the normal to the ab plane, 14.7 at 10° from a and 15.0 along b, with a harmonic mean of 14.3.", "These figures aren't quite converged: between the two densest k-meshes that were used, the lowest, the middle and the highest plasma frequency differ by 0.21, 0.26 and 0.31 eV, and their root mean square by 5%.", "These figures fail our check of the slopes at some points, where the interpolated ones are about 14% too shallow."]}, "run_times": {"this_property": ["r²SCAN single point with band energies, 8 runs (22 atoms, 120 k-points): from 33 s (bands at 60 k-points) to 9.3 min (bands at 532 k-points) on 16 vCPUs, summing to 29 min.", "BoltzTraP2, band interpolation and Boltzmann transport, 4 runs (22 atoms): from 5 s (7 bands, 60 irreducible k-points) to 14 s (8 bands, 1,063 irreducible k-points) on 4 vCPUs (Intel Xeon), summing to 35 s.", "Together these used 7.9 vCPU-hours."]}}